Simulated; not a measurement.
{"formula": "Hf5Fe4In", "space_group": "P4/mmm", "property": "magnetocrystalline anisotropy and orbital moments", "method": {"name": "r²SCAN with spin–orbit coupling, in the projected form, by second variation, summed by tetrahedra", "program": "dft", "known_error": "On 20 ferromagnetic metals in our tests, given their measured structures and orders, it had the measured easy direction for 16 and the anisotropy constant within a factor of two for 10, but another order can reverse its sign. r²SCAN has no unique form for spins that can tilt. On 60 random magnets with small cells, in the DFT code but with smearing, older PAW data and coarser k-meshes, the spin–orbit part in its multicollinear form, which we trust less, differed from the projected form's by a median of 21%, and had the other sign for 6. In the projected form, second variation came within 10% of self-consistent runs for 56 of the 58 of those that had both."}, "notes": ["Spin–orbit coupling is added to the collinear state by second variation. In r²SCAN the spin moments within atomic spheres are Fe1 ±1.23, Fe2 ±1.48, In ±0.05 μB.", "With so heavy an element, second variation can be a third off a self-consistent result.", "The anisotropy is for 0 K, and includes the dipolar energy. We haven't tested the orbital moments against measurements.", "The remaining notes are on the crystal's structure and ground state.", "r²SCAN puts the magnetic metals Cr, Fe and Co too low in energy beside many of their compounds, so one that has been made can seem unstable, most of all where that element is among its competing phases.", "r²SCAN can give a metal moments that are too large, or that the real one lacks, and can choose the wrong order."], "caution": "The crystal's structure or ground state is in some doubt; see the notes after the results.", "values": {"anisotropy_constant_MJ_per_m3": 0.63, "anisotropy_energy_meV_per_magnetic_atom": 0.16, "easy_axis": "b", "hard_axis": "c", "direction_is_clear_of_the_k_point_error": true, "orbital_moments_μB": {"spins along b": {"Fe1": 0.014, "Fe2": 0.025, "In": -0.006}, "spins along a": {"Fe1": 0.01, "Fe2": 0.017, "In": -0.003}}}, "structure": {"cell": {"a": 3.16, "c": 16.837}, "sites": [["Hf", "1a", 0, 0, 0], ["Hf", "2g", 0, 0, 0.186], ["Hf", "2g", 0, 0, 0.3719], ["Fe", "2h", 0.5, 0.5, 0.0938], ["Fe", "2h", 0.5, 0.5, 0.2836], ["In", "1d", 0.5, 0.5, 0.5]], "relaxed_in": "r²SCAN", "starting_structure": "a calculated one from the Alexandria database"}, "ground_state": {"method": "r²SCAN", "program": "dft", "energy_above_hull_meV_per_atom": 85, "magnetic_order": "antiferromagnetic"}, "notes_on_the_results": {"notes": ["In the calculated order, spins are opposed in 2/5 of the Fe1–Fe1 pairs at 3.16 Å and in half of the Fe2–Fe2 pairs at 3.16 Å. An element's sites are numbered as they come in the structure. The real crystal's pattern can be another.", "The easiest direction is b. Spins along a cost 0.164 meV per magnetic atom more, and along c, the hardest, 0.376. The barrier between the first two is K = 0.63 MJ/m³, to within about 0.07 from the k-points and how they are summed. The order has less symmetry than the crystal, and this is for the domain whose spins are reversed by the shortest step along b and kept by that along a.", "In meV per magnetic atom, the energy along a less that along b is made of +0.189 from spin–orbit coupling in second variation with smearing, −0.012 from removing the smearing and −0.014 from the dipolar fields between the atoms (without a sample's shape). Half the change in each element's spin–orbit energy is Hf +0.149, Fe +0.039, In −0.021. That splits what two elements cause together equally between them, and would add up to the first part if second order were exact.", "Orbital moments are means over a site's atoms, projected on orthogonalised (Löwdin) atomic orbitals, in second variation, and positive where parallel to the atom's spin.", "The dipolar part is summed over the spin density of the run without spin–orbit coupling. It leaves out each atom's field on itself, taking an atom to be all the points that lie nearest to it. With touching spheres as the atoms, it would be −0.012 meV per magnetic atom, in place of −0.014.", "In its projected form, r²SCAN sees the spin density only along the direction that is being tested, so a tilt of the spins away from that direction has no exchange field.", "The finest k-mesh has 3,240 points. The directions' energies are summed on it by tetrahedra, which have no smearing but converge more slowly with the k-mesh. The density, the spin and orbital moments and the elements' shares have a Gaussian smearing of 0.1 eV. The PAW data and the cutoff, of 561 eV, are the defaults of the DFT code.", "The remaining notes are on the crystal's structure and ground state.", "In its magnetic order, a distortion strains the crystal by up to 0.9%, which is averaged out in the structure that is given."]}, "run_times": {"this_property": ["r²SCAN single point (20 atoms, 120 k-points, spin-polarised): 87 s on 16 vCPUs (Intel Xeon).", "NumPy and SciPy, dipolar sum over the spin density: 30 s on 16 vCPUs (Intel Xeon).", "r²SCAN single point with force-theorem magnetic anisotropy, continued from the converged state, 2 runs (20 atoms, 120 k-points, spin-polarised): 15 min (960-point k-mesh for the non-self-consistent bands) and 18 min (3,240-point k-mesh for the non-self-consistent bands) on 16 vCPUs (Intel Xeon).", "Together these used 9.3 vCPU-hours."]}}